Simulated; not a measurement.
{"reaction": "[VO(O₂)(OH)₂]⁻ + H₂O₂ ⇌ [VO(O₂)₂(H₂O)]⁻ + H₂O", "what": "Exchange of hydroxide, oxide or water for H₂O₂, to give V(V) with 2 × peroxide, at a net charge of −1", "ligand": {"name": "peroxide", "as_a_neutral_molecule": "H₂O₂", "SMILES_without_its_movable_protons,_and_with_its_donors_numbered": "[O-:1][O-:2]"}, "about": "An equilibrium in water at 25 °C and infinite dilution, of the sort that decides what wet etches, cleans and polishes dissolve and keep in solution. A complex here has one central atom, and is given in its lowest form found, with whatever number of bound waters that has. Ions and ligands are crossed to fill series, so many of these species would really precipitate, polymerise or react further, or form too slowly to be seen, and none of that is considered.", "series": ["Exchange of hydroxide, oxide or water for H₂O₂, to give M(V) with 2 × peroxide, at a net charge of −1", "Exchange of hydroxide, oxide or water for L, with a charge of 0, to give V(V) with 2 × L, at a net charge of −1", "Exchange of hydroxide, oxide or water for H₂O₂, to give V(V) with n × peroxide, at a net charge of −1", "Exchange of hydroxide, oxide or water for H₂O₂, to give V(V) with 2 × peroxide, at a net charge of q"], "method": {"solvent": "There are two models of the water, both inside a continuum. The fuller one gives each solute 12 explicit outer waters, beyond any that are bound to its centre. The other has no outer waters. The continuum has no hydrogen bonds, and hydrates small or highly charged ions too weakly, so without outer waters a reaction that neutralises charge is often too favourable by many powers of ten.", "structures": "The learned potential OrbMol-v2, with a cheap continuum and corrections from DFT, searched the number of bound waters, the donors, the protons' places, the shape and the conformation. The lowest forms were then relaxed in B3LYP-D4 by PySCF, in C-PCM water with SMD's radii, with def2-SVP on H to F, def2-TZVP on heavier atoms (less the main groups' f functions), and diffuse functions on N, chalcogens and halogens. They were ranked by their free energy in ωB97M-V, the main method, less 8 kJ/mol for each bound water, which is our estimate of its gain from outer waters. The lowest was given outer waters, as were any close second and any likely form with one or two more bound waters, which may last only among outer ones. The lowest of those was then taken, by that method and the potential's vibrations, or by DFT's own where those were in doubt. It's used in every method. The model with no outer waters uses the form from which that cluster was begun, which needn't be its own lowest. Except under its clusters, a species is described below as it is with no outer waters.", "outer_waters": "The learned potential searched about 250 arrangements of the outer waters on that form, and B3LYP-D4 relaxed the whole of the likeliest cluster in which the solute keeps its protons and ligands. Its vibrations are from one-sided differences of DFT's forces, less the potential's estimate of their anharmonic error. A solute X has the chemical potential of X(H₂O)₁₂, less that of (H₂O)₁₂ at a twelfth of the liquid's concentration. One minimum so stands for the liquid's many arrangements. Bound waters may come off as it relaxes, which leaves more than 12 outer ones, and those further ones are subtracted at water's own chemical potential. The solute's conformation isn't searched again among the waters, so it may keep an inner hydrogen bond that they would really open. A free ligand, or an ion with only water's ligands, usually has the mean of two or three independent searches. Any CCSD(T) value with outer waters is ωB97M-V's, plus what CCSD(T) changes in the reaction without them, in which each proton is for this counted as H₃O⁺ less H₂O. There is none if a species has another form among the waters.", "free_energies": "All methods share the terms for nuclear motion: a rigid rotor with B3LYP-D4's unscaled harmonic vibrations, from differences of its forces, with Grimme's free-rotor entropy for modes under about 100 cm⁻¹. Small imaginary wavenumbers, which waters' nearly free turns often give, count as real. The terms include the spin's multiplicity and the symmetry number, which for a complex and its clusters is that of its donors on the nearest ideal polyhedron, halved if it's chiral and its ligand isn't. A linear complex has the whole molecule's, if that is larger. Other forms, conformers and orbital degeneracy aren't counted. Solutes are at 1 mol/L, and water is the pure liquid.", "stand_ins": "So it searched again, with a closed-shell element standing in for the centre, for the forms and outer waters of [VO(O₂)(OH)₂]⁻, and for the forms and outer waters of [VO(O₂)₂(H₂O)]⁻. DFT relaxed both results with the real element, and the second was taken if it was clearly lower or a new form.", "energies": "Final energies are single points by PySCF, in the def2-TZVPD basis with density fitting, in SMD's continuum of water at 25 °C, with SMD18's radii for Br and I and at least 2 Å for each metal. Elements past Kr have def2's scalar-relativistic core potentials, and there is no other relativity, no spin–orbit coupling and no counterpoise correction. The second continuum is C-PCM, with 1.2 times the van der Waals radii (1.32 Å for H, and at least 2.4 Å for metals) and no surface tensions. The values in a vacuum are on the same structures. There most ions with two or more negative charges don't bind their last electrons, which only the basis holds in. CCSD(T) is a composite estimate of its basis limit in a vacuum, with ωB97M-V's solvation energy added: Hartree–Fock in quadruple zeta, MP2's correlation extrapolated from triple and quadruple zeta (both by PySCF), and Psi4's DLPNO-CCSD(T) less its local MP2 in triple zeta, with its normal cut-offs, but for a tight one on pairs and looser ones on triples. The bases are jun-cc-pV(n+d)Z for H, B to F and Al to Cl, cc-pwCVnZ for the d block, and aug-cc-pwCVnZ less its highest diffuse shell for the heavier p block, with core potentials from Cu on. The d block's outer cores and the heavier p block's d shells are correlated, and other cores are frozen. On 14 small reactions of ours, the local approximation was 0.014 eV (0.6% of their mean size) from canonical CCSD(T) on average, and at most 0.04 eV (3%), and bound every complex a little too weakly. The local approximation can err more for a metal's oxo ions than for other species. On seven such reactions it was within 0.04 eV of canonical CCSD(T) for four, and off by 1.0, 2.2 and 2.3 powers of ten for the rest, the last being for HMnO₄'s pKa with no outer waters, which it puts at −2.0 against the canonical −4.3 (about 50% off).", "water": "With outer waters, a water molecule's chemical potential is the step from (H₂O)₁₂ to (H₂O)₁₃, by the means of about 16 searches of each. Without them, it's that of one molecule in the continuum, at 55.34 mol/L.", "properties": "Charges, spins and Wiberg's bond orders are of ωB97M-V's orbitals in SMD, in intrinsic atomic orbitals that are built on the free atoms' Hartree–Fock orbitals. The frontier levels are that calculation's too, where the lowest empty one is often a diffuse state, and the dipole is about the centre of mass.", "tests": "Of 464 species that were searched again with twice the starts, 13 came out over 14 kJ/mol lower with outer waters, which is 2.5 powers of ten in a constant, and 13 as much higher. The largest fall was 25 kJ/mol. Of 925 searches of outer waters on ions that had several, 1 ended over 25 kJ/mol above their middle one, or the lower of two. Such a stray is left out, but wouldn't be noticed in a complex with a ligand, which nearly always has only one. In 189 reactions with no outer waters, ωB97M-V/def2-QZVPPD was 2.9 kJ/mol from the main method on average (4.2% of their free energies' mean size). In 189 reactions with no outer waters, ωB97M-V by Psi4 was 0.9 kJ/mol from the main method on average (1.3% of their free energies' mean size).", "runs": "The runs below include those on rival forms, whose warnings needn't apply to the forms that are used."}, "doubts": ["Some of these results are doubtful; see the notes after them."], "results": [{"model": "with 12 outer waters", "equation": "[VO(O₂)(OH)₂]⁻ + H₂O₂ ⇌ [VO(O₂)₂(H₂O)]⁻ + H₂O", "known_error": "We found too few measured constants of this sort to check it. As a rough guide, this is the check of our binding constants. Against 553 binding constants that were measured, or follow from measured constants, ωB97M-V's values with 12 outer waters were 2.5 powers of ten off on average (50% of their mean size), with a mean error of +1.8.", "scatter": "Independent searches of one solute's outer waters scatter by about 6 kJ/mol, which here is a standard deviation of about 1.5 in the value.", "log₁₀ K of exchange": {"ωB97M-V": 9.9, "PBE0-D3(BJ)": 9.4, "r²SCAN-D4": 10.7}}, {"model": "with no outer waters", "equation": "[VO(O₂)(OH)₂]⁻ + H₂O₂ ⇌ [VO(O₂)₂(H₂O)]⁻ + H₂O", "known_error": "We found too few measured constants of this sort to check it. As a rough guide, this is the check of our binding constants. Against 553 binding constants that were measured, or follow from measured constants, ωB97M-V's values with no outer waters were 9.3 powers of ten off on average (185% of their mean size), with a mean error of +9.3.", "log₁₀ K of exchange": {"ωB97M-V": 4.9, "PBE0-D3(BJ)": 4.5, "r²SCAN-D4": 6.2, "LC-ωPBE-D3(BJ)": 5.0}, "in_another_continuum": {"ωB97M-V in C-PCM": 3.5}}], "free_energy's_parts_kJ_per_mol": {"ωB97M-V energy in a vacuum": 4.4, "ωB97M-V SMD solvation": -48.8, "B3LYP-D4 nuclear motion, with spin and symmetry": 16.6, "total with no outer waters": -27.8, "ωB97M-V change to the model with outer waters": -28.9, "total with 12 outer waters": -56.7}, "species": [{"species": "[VO(O₂)(OH)₂]⁻", "spin": "singlet", "coordination_number": 5, "shape": "irregular, and nearest to square pyramidal", "bonds_to_the_centre": [{"donor": "O of O₂", "B3LYP-D4_lengths_Å": [1.858, 1.858], "ωB97M-V_bond_orders": [0.7, 0.69]}, {"donor": "O", "B3LYP-D4_lengths_Å": [1.599], "ωB97M-V_bond_orders": [1.87]}, {"donor": "OH", "B3LYP-D4_lengths_Å": [1.825, 1.825], "ωB97M-V_bond_orders": [0.8, 0.8]}], "ωB97M-V_charges_e": {"V": 1.45, "O₂": -0.96, "O": -0.61, "OH, on average": -0.44}, "most_positive_proton": {"on": "O", "ωB97M-V_charge_e": 0.404, "B3LYP-D4_bond_length_Å": 0.971}, "ωB97M-V_levels_eV": {"highest filled": -9.224, "lowest empty": 0.317}, "ωB97M-V_dipole_D": 4.76, "ωB97M-V_SMD_solvation_energy_kJ_per_mol": -276.7, "CCSD_T1_diagnostic": 0.0307, "B3LYP-D4_zero_point_energy_kJ_per_mol": 91.5, "symmetry_number": 1, "searched": {"relaxations by the learned potential": 792, "constitutions ranked by DFT": 87, "forms that DFT began to relax": 15}, "its_clusters_with_outer_waters": [{"hydrogen_bonds_given_to_the_outer_waters": 2, "hydrogen_bonds_taken_from_them": 5, "ωB97M-V_charge_on_them_e": -0.14, "B3LYP-D4_bonds_to_the_centre_Å": {"O of O₂": [1.853, 1.899], "O": [1.605], "OH": [1.77, 1.844]}, "ωB97M-V_chemical_potential_less_that_with_no_outer_waters_kJ_per_mol": 11.6}]}, {"species": "H₂O₂", "spin": "singlet", "the_ligands'_movable_protons_are_on": {"O": 2}, "most_positive_proton": {"on": "O", "ωB97M-V_charge_e": 0.427, "B3LYP-D4_bond_length_Å": 0.975}, "ωB97M-V_most_negative_donor's_charge_e": -0.43, "ωB97M-V_levels_eV": {"highest filled": -11.226, "lowest empty": 1.436}, "ωB97M-V_dipole_D": 2.77, "ωB97M-V_SMD_solvation_energy_kJ_per_mol": -37.8, "CCSD_T1_diagnostic": 0.012, "B3LYP-D4_zero_point_energy_kJ_per_mol": 68.7, "symmetry_number": 2, "searched": {"relaxations by the learned potential": 88, "constitutions ranked by DFT": 1, "forms that DFT began to relax": 1}, "its_clusters_with_outer_waters": [{"hydrogen_bonds_given_to_the_outer_waters": 2, "hydrogen_bonds_taken_from_them": 3, "ωB97M-V_charge_on_them_e": 0.06, "ωB97M-V_chemical_potential_less_that_with_no_outer_waters_kJ_per_mol": 17.4}, {"hydrogen_bonds_given_to_the_outer_waters": 2, "hydrogen_bonds_taken_from_them": 3, "ωB97M-V_charge_on_them_e": 0.05, "ωB97M-V_chemical_potential_less_that_with_no_outer_waters_kJ_per_mol": 14.0}, {"hydrogen_bonds_given_to_the_outer_waters": 2, "hydrogen_bonds_taken_from_them": 3, "ωB97M-V_charge_on_them_e": 0.04, "ωB97M-V_chemical_potential_less_that_with_no_outer_waters_kJ_per_mol": 11.1}]}, {"species": "[VO(O₂)₂(H₂O)]⁻", "spin": "singlet", "coordination_number": 6, "shape": "irregular, and nearest to pentagonal pyramidal", "bonds_to_the_centre": [{"donor": "O of O₂", "B3LYP-D4_lengths_Å": [1.852, 1.855, 1.876, 1.878], "ωB97M-V_bond_orders": [0.72, 0.72, 0.68, 0.67]}, {"donor": "O", "B3LYP-D4_lengths_Å": [1.601], "ωB97M-V_bond_orders": [1.89]}, {"donor": "H₂O", "B3LYP-D4_lengths_Å": [2.113], "ωB97M-V_bond_orders": [0.28]}], "ωB97M-V_charges_e": {"V": 1.36, "O₂, on average": -0.96, "H₂O": 0.18, "O": -0.62}, "most_positive_proton": {"on": "O", "ωB97M-V_charge_e": 0.441, "B3LYP-D4_bond_length_Å": 0.972}, "ωB97M-V_levels_eV": {"highest filled": -8.949, "lowest empty": 0.736}, "ωB97M-V_dipole_D": 9.15, "ωB97M-V_SMD_solvation_energy_kJ_per_mol": -332.5, "CCSD_T1_diagnostic": 0.0298, "B3LYP-D4_zero_point_energy_kJ_per_mol": 105.1, "symmetry_number": 1, "searched": {"relaxations by the learned potential": 1056, "constitutions ranked by DFT": 122, "forms that DFT began to relax": 23}, "B3LYP-D4_harmonic_wavenumbers_cm⁻¹": "80 150 162 212 230 270 303 309 357 481 512 553 624 642 699 928 949 998 1582 3732 3804", "B3LYP-D4_atoms_Å": "V 0.000 0.000 0.000; O 0.598 1.318 -1.155; O -0.841 1.309 -1.053; O -0.122 -0.201 1.840; O -1.389 0.152 1.251; O 2.056 -0.231 0.429; O -0.153 -1.403 -0.757; H 2.655 0.067 -0.277; H 2.352 0.222 1.237", "its_clusters_with_outer_waters": [{"hydrogen_bonds_given_to_the_outer_waters": 2, "hydrogen_bonds_taken_from_them": 7, "ωB97M-V_charge_on_them_e": -0.15, "B3LYP-D4_bonds_to_the_centre_Å": {"O of O₂": [1.871, 1.872, 1.884, 1.9], "O": [1.593], "H₂O": [2.023]}, "ωB97M-V_chemical_potential_less_that_with_no_outer_waters_kJ_per_mol": -12.2}], "the_first_cluster's_B3LYP-D4_atoms_Å": "V 0.000 0.000 0.000; O 1.044 1.392 -0.723; O -0.329 1.782 -0.572; O -0.477 -0.708 1.666; O -1.474 0.182 1.138; O 1.771 -0.894 0.394; O -0.471 -0.961 -1.179; H 2.587 -0.551 -0.075; H 2.073 -1.072 1.337; O -2.193 1.637 -2.588; H -2.477 2.514 -2.886; H -1.459 1.796 -1.948; O 3.260 2.378 0.660; H 2.377 2.169 0.289; H 3.213 2.078 1.597; O 2.938 -1.330 2.716; H 3.053 -0.399 3.021; H 3.794 -1.549 2.279; O -0.243 3.394 1.661; H -0.302 2.866 0.829; H 0.555 3.935 1.555; O 1.556 1.254 -3.439; H 1.383 1.330 -2.473; H 0.816 0.689 -3.759; O -0.739 -0.293 -3.974; H -1.336 0.428 -3.674; H -0.599 -0.793 -3.148; O 4.055 0.034 -0.575; H 3.941 0.945 -0.212; H 4.104 0.111 -1.562; O -3.715 0.106 -0.709; H -3.021 -0.049 -0.041; H -3.266 0.649 -1.391; O 4.048 0.201 -3.302; H 3.120 0.529 -3.440; H 4.064 -0.687 -3.690; O 3.016 1.375 3.261; H 3.434 1.785 4.033; H 2.031 1.431 3.416; O 0.347 1.372 3.458; H 0.114 0.562 2.959; H 0.097 2.110 2.850; O 5.192 -1.773 1.152; H 4.905 -1.108 0.481; H 6.033 -1.439 1.498"}], "notes_on_the_results": {"doubts": ["[VO(O₂)(OH)₂]⁻: CCSD's T1 diagnostic is large, at 0.031, so CCSD(T) is less sure than usual."]}, "run_times": ["a search by a learned potential (OrbMol-v2, with a cheap continuum), with single points by B3LYP-D4 in C-PCM water in PySCF, 4 runs (3 to 15 atoms): 18 to 173 s each on 8 vCPUs (AMD EPYC, Intel Xeon).", "relaxation of the likeliest forms by B3LYP-D4 in C-PCM water, in PySCF, 6 runs (3 to 9 atoms): 17 to 258 s each on 4 vCPUs (AMD EPYC, Intel Xeon).", "a search by a learned potential (OrbMol-v2, with a cheap continuum), with single points and forces by B3LYP-D4 in C-PCM water in PySCF, 4 runs (14 to 18 atoms): 149 to 401 s each on 8 vCPUs (AMD EPYC, Intel Xeon).", "relaxation of the likeliest forms by B3LYP-D4 in C-PCM water, in PySCF, 5 runs (11 to 12 atoms): 42 to 493 s each on 8 vCPUs (AMD EPYC, Intel Xeon).", "a search by a learned potential (OrbMol-v2, with a cheap continuum and a closed-shell stand-in for the centre), with single points by B3LYP-D4 in C-PCM water in PySCF, 2 runs (14 to 15 atoms): 101 to 126 s each on 8 vCPUs (AMD EPYC).", "a search by a learned potential (OrbMol-v2, with a cheap continuum and a closed-shell stand-in for the centre), with single points and forces by B3LYP-D4 in C-PCM water in PySCF, 4 runs (14 to 18 atoms): 120 to 565 s each on 8 vCPUs (AMD EPYC, Intel Xeon).", "vibrations by B3LYP-D4 in C-PCM water, in PySCF, 4 runs (3 to 9 atoms): 5 to 171 s each on 4 vCPUs (AMD EPYC).", "def2-TZVPD single points in PySCF, in four functionals in SMD water, and in ωB97M-V also in C-PCM and a vacuum, 12 runs (3 to 9 atoms): 11 to 284 s each on 4 vCPUs (AMD EPYC, Intel Xeon).", "a search for forms with more bound waters by a learned potential (OrbMol-v2, with a cheap continuum), with single points by B3LYP-D4 in C-PCM water in PySCF, 2 runs (12 to 14 atoms): 34 to 44 s each on 8 vCPUs (AMD EPYC).", "a search of outer waters by a learned potential (OrbMol-v2, with a cheap continuum), 5 runs (40 to 45 atoms): 629 to 698 s each on 32 vCPUs (AMD EPYC).", "relaxation with outer waters by B3LYP-D4 in C-PCM water, in PySCF, 7 runs (40 to 45 atoms): 251 to 934 s each on 16 vCPUs (AMD EPYC, Intel Xeon).", "a search of outer waters by a learned potential (OrbMol-v2, with a cheap continuum), with a closed-shell stand-in for the centre, 2 runs (44 to 45 atoms): 863 to 1,204 s each on 32 vCPUs (AMD EPYC).", "vibrations with outer waters by B3LYP-D4 in C-PCM water, in PySCF, 6 runs (40 to 45 atoms): 796 to 1,863 s each on 32 vCPUs (AMD EPYC, Intel Xeon).", "def2-TZVPD single points in PySCF, in three functionals in SMD water, 2 runs (44 to 45 atoms): 984 to 1,706 s each on 16 vCPUs (AMD EPYC).", "def2-TZVPD single points in PySCF, in three functionals in SMD water, 3 runs (40 atoms): 822 to 1,223 s each on 8 vCPUs (AMD EPYC)."]}